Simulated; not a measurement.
{"formula": "Ca3Ti2O7", "space_group": "Cmc2_1", "property": "point defect", "of": {"defect": "Li on Ca's site", "site": ["Ca", "8b", 0.1876, 0.2415, 0.0761]}, "method": {"name": "HSE06 supercell at one k-point, with the atoms held where r²SCAN left them after a search in PBEsol, and corrected for its size", "program": "VASP 6.6.1, with our DFT code for the band gap and the permittivities, and pydefect 0.10.1 for the correction", "known_error": "Only two deep acceptors' levels were checked, which were 0.06 and 0.13 eV deeper than measured."}, "notes": ["Charges from +1 to −1 were calculated, in a supercell of 96 atoms whose images lie 10.9 Å apart. There, at one mean-value k-point, away from Γ, VASP relaxed nine defect structures with PBEsol, and then, with r²SCAN, the best at each charge that the defect held. A relaxation stops, often at its first step in the second functional, once it is predicted to gain under 4 meV more in the first or 8 meV in the second, and that gain is counted. One that runs out of steps may have up to 50 meV left. The size correction (after Kumagai and Oba) uses a static permittivity of 25 to 100 by axis. Of two sites it is on the one that is lowest at a charge of −1, by 0.31 eV in PBEsol. Its other charges were started only there, and on another site its levels may differ.", "This Li has no valence electron left to give once the defect's charge is −1, so at +1 the further holes are on the host's atoms, some of which may have formed a new bond. Only the nearest neighbours are listed, so longer bonds may be left out.", "In such a compound of Ti, HSE06's gap may be too wide as well as too narrow, and the levels' depths err with it.", "The remaining notes are on the crystal's structure and ground state.", "The gap in r²SCAN is typically 20 to 30% too narrow, by our tests."], "structure": {"cell": {"a": 19.385, "b": 5.406, "c": 5.451}, "sites": [["Ca", "4a", 0, 0.2462, 0], ["Ca", "8b", 0.1876, 0.2415, 0.0761], ["Ti", "8b", 0.0996, 0.2499, 0.5438], ["O", "4a", 0, 0.3215, 0.5516], ["O", "8b", 0.0843, 0.0388, 0.2446], ["O", "8b", 0.1121, 0.4601, 0.824], ["O", "8b", 0.1976, 0.1861, 0.5164]], "relaxed_in": "r²SCAN", "starting_structure": "a calculated one from the Materials Project"}, "values": {"host_band_gap_eV": 4.06, "stable_charges": [1, -1], "transition_levels": [{"charges": "+1/-1", "above_valence_band_eV": 1.18, "below_conduction_band_eV": 2.88}]}, "ground_state": {"method": "r²SCAN", "program": "our DFT code", "energy_above_hull_meV_per_atom": 11, "magnetic_order": "none"}, "notes_on_the_results": {"notes": ["VASP then ran HSE06 on three of the defect's structures and on the perfect cell, with the atoms held. Those are the states that were stable in r²SCAN or might become so, and the hybrid hasn't tested any other charge. The valence-band top is the perfect cell's highest level, moved by r²SCAN's step from its k-point to the true top, and the gap of 4.1 eV is HSE06's by our DFT code.", "As the Fermi level rises through the gap, the defect's charge goes from +1 to −1. (+1/−1) lies 1.18 eV above the valence-band top and 2.88 eV below the conduction-band bottom. It takes more than one electron at once (negative U), and there the charge 0 lies 0.43 eV higher.", "Counting from the valence-band top, the study from r²SCAN's energies, in the same gap, has (+1/−1) at 0.99 eV.", "At a charge of −1, it has 3 O at 2.05 to 2.20 Å, where Ca had 6 O at 2.28 to 2.56 Å (of which 3 O are now 2.86 to 3.25 Å away), and lies 0.6 Å off the site. At a charge of +1, it has 4 O at 2.04 to 2.45 Å, where Ca had 6 O at 2.28 to 2.56 Å (of which 2 O are now 2.69 to 2.85 Å away), and lies 0.3 Å off the site, and one O atom has moved 1.5 Å towards the defect's site."]}, "run_times": {"this_property": ["Our DFT code, r²SCAN single point (24 atoms, 36 k-points): 16 s on 4 vCPUs (AMD EPYC).", "Our DFT code, HSE06 single point with band energies (24 atoms, 36 k-points, bands at 3 k-points): 1.9 min on 16 vCPUs (AMD EPYC).", "Our DFT code, r²SCAN single point with band energies (24 atoms, 72 k-points, bands at 4 k-points): 28 s on 4 vCPUs (AMD EPYC).", "Our DFT code, r²SCAN DFPT Γ-point phonons, permittivity and Born charges with their ground state (24 atoms, 75 k-points, further k-points of its own for the field's response): 2.0 min on 16 vCPUs (AMD EPYC).", "pydefect, finite-size charge corrections, 20 runs: 2 to 6 s each on 4 vCPUs, summing to 63 s.", "Its runs, timed or not, include those on the perfect crystal, and the semilocal search for the defect's structures."]}}